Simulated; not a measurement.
{"formula": "Rb2Cr2UO10", "space_group": "P-1", "property": "effective masses", "method": {"name": "r²SCAN without spin–orbit coupling or phonons, as the bare bands' conductivity masses, averaged over each edge's carriers at 300 K", "program": "The DFT code and BoltzTraP2 26.3.1"}, "notes": ["A carrier's mass is the harmonic mean over directions.", "The distance to the next band is the least at one k-point, among the states within 0.1 eV of the edge.", "A density-of-states mass gives the effective density of states at 300 K, and can lie under the conductivity mass where a band isn't parabolic.", "Values are capped at 50 mₑ. A heavier mass is only rough, and the interpolation's noise can make it far too light.", "In reality an actinide's 5f bands are much changed by spin–orbit coupling and by correlation, which are left out, so the figures for any edge that is made of them are only a rough guide.", "Coordinates of k are in the reciprocal axes of the conventional cell.", "The remaining notes are on the crystal's structure and ground state.", "Where empty 5f levels set the gap, that in r²SCAN can be far narrower than a hybrid functional's, and we haven't tested it against measurement.", "With spin–orbit coupling a gap in r²SCAN is usually too narrow, so it needn't be nearer the real one than the gap without."], "caution": "Some of these results are doubtful; see the notes after them.", "structure": {"cell": {"a": 7.835, "b": 10.507, "c": 13.804, "alpha": 100.48, "beta": 102.78, "gamma": 94.77}, "sites": [["Rb", "2i", 0.0406, 0.3012, 0.4365], ["Rb", "2i", 0.0694, 0.4704, 0.8264], ["Rb", "2i", 0.3282, 0.0432, 0.6391], ["Rb", "2i", 0.3914, 0.2653, 1.0212], ["Cr", "2i", 0.1386, 0.9082, 0.3437], ["Cr", "2i", 0.0853, 0.8205, 0.8345], ["Cr", "2i", 0.4159, 0.6629, 0.6703], ["Cr", "2i", 0.3773, 0.6065, 0.148], ["U", "2i", 0.1728, 0.8937, 0.0756], ["U", "2i", 0.3938, 0.6469, 0.4358], ["O", "2i", -0.0075, 0.7748, 0.0731], ["O", "2i", 0.0656, 0.2934, 0.2316], ["O", "2i", 0.0057, 0.9329, 0.9131], ["O", "2i", 0.035, 0.197, 0.6966], ["O", "2i", 0.0965, 0.0318, 0.4178], ["O", "2i", 0.1732, 0.5698, 0.4227], ["O", "2i", 0.2043, 0.9542, 0.246], ["O", "2i", 0.2447, 0.5888, 0.6911], ["O", "2i", 0.2176, 0.5148, 0.0647], ["O", "2i", 0.1817, 0.8868, 0.7619], ["O", "2i", 0.2231, 0.7636, 0.9221], ["O", "2i", 0.3045, 0.8427, 0.409], ["O", "2i", 0.3573, 0.7672, 0.5943], ["O", "2i", 0.3516, 0.0093, 0.0741], ["O", "2i", 0.3455, 0.6049, 0.2645], ["O", "2i", 0.3831, 0.7602, 0.1301], ["O", "2i", 0.3857, 0.2761, 0.55], ["O", "2i", 0.4411, 0.4462, 0.8655], ["O", "2i", 0.4451, 0.2698, 0.2274], ["O", "2i", 0.5054, 0.559, 0.5904]], "relaxed_in": "r²SCAN", "starting_structure": "a calculated one from the Materials Project"}, "values": {"electron_mass_mₑ": "over 50", "electron_masses_by_direction_mₑ": {"at 4° from [1−11]": 42, "at 9° from [1−1−1]": "over 50", "at 24° from [110]": "over 50"}, "electron_density_of_states_mass_mₑ": 27, "effective_density_of_conduction_states_at_300_K_per_cm3": 3.4e+21, "conduction_bottom_at": "zone-boundary point k = (0, 0.5, −0.5)", "distance_to_the_next_conduction_band_eV": 0.0, "hole_mass_mₑ": "over 50", "hole_masses_by_direction_mₑ": {"at 17° from c": 43, "at 9° from a": "over 50", "at 16° from the normal to the ac plane": "over 50"}, "hole_density_of_states_mass_mₑ": 15, "effective_density_of_valence_states_at_300_K_per_cm3": 1.4e+21, "valence_top_at": "Γ", "distance_to_the_next_valence_band_eV": 0.03}, "ground_state": {"method": "r²SCAN", "program": "dft", "energy_above_hull_meV_per_atom": 0, "magnetic_order": "none"}, "notes_on_the_results": {"notes": ["Electrons, whose edge lies at the zone-boundary point k = (0, 0.5, −0.5): 41.6 mₑ at 4° from [1−11], 550 at 9° from [1−1−1] and 1700 at 24° from [110], with a harmonic mean of 110. Their density-of-states mass, with all bands and valleys, is 26.6 mₑ. At the edge's own wavevector, the next band lies 0.01 eV higher. Among the states within 0.1 eV of the edge, that vertical distance falls to zero.", "The valence band comes within 0.02 eV of its top at the zone-boundary point k = (0, 0.5, −0.5) too.", "Holes, whose edge lies at Γ: 43.4 mₑ at 17° from c, 80 at 9° from a and 330 at 16° from the normal to the ac plane, with a harmonic mean of 78. Their band comes within 0.02 eV of that edge at the zone-boundary point k = (0, 0.5, −0.5), where the gap counts as direct. Their density-of-states mass, with all bands and valleys, is 14.6 mₑ. At the edge's own wavevector, the next band lies 0.06 eV lower. Among the states within 0.1 eV of the edge, that vertical distance falls to about 0.03 eV.", "With spin–orbit coupling the conduction bottom is at Γ, so the electrons' masses may differ from these.", "The interpolation failed our checks on a uniform k-mesh of 60 points, so these masses are from one of 162, with any finer points near the band edges.", "The remaining notes are on the crystal's structure and ground state.", "The crystal's relaxation moved far from the starting structure.", "The ground state's band edges weren't searched for again with spin–orbit coupling, so its gap with that may be too wide."], "on_the_method": {"known_error": "We have no test on bands as narrow as its electrons' and holes', whose masses depend strongly on the functional, and whose real carriers often hop as small polarons."}}, "run_times": {"this_property": ["r²SCAN single point with band energies, 12 runs (60 atoms, 12 k-points): from 11 s (bands at 1 k-point) to 4.9 min (bands at 320 k-points) on 16 vCPUs, summing to 24 min.", "BoltzTraP2, band interpolation and Boltzmann transport, 2 runs (60 atoms, 33 bands): 10 s (65 irreducible k-points) and 13 s (638 irreducible k-points) on 4 vCPUs (AMD EPYC).", "Together these used 6.3 vCPU-hours."]}}